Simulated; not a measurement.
{"series": "Ions by the loss of Cl from PtClₙ, in the gas", "what_changes": "the number of Cl ligands, n", "about": "These values are gathered from the members' own records, and the series may have further members that aren't given here. A pair of members is compared in the methods that have both. The methods disagree on it if two put it in opposite orders, each by more than any stated margin, and it's otherwise too close to tell if one is within that margin. Signs are counted likewise. A percentage is null where the mean size is within the margin. Agreement between methods doesn't show that they're right.", "quantities": [{"quantity": "the threshold at 0 K of dissociative attachment, with the electron on what is lost, in eV", "methods_and_checks": ["A threshold is the least energy that an electron has to bring for the parts at rest, with no barrier or resonance calculated, and a negative one means that the step gives out energy. Single points in PySCF, in a triple-zeta basis with diffuse functions (quadruple zeta for CCSD(T)), on ωB97X-D3(BJ) structures, with a shared spin–orbit shift and, unless the value is vertical, zero-point energy. A member may never have been made. Each ion has the lowest form that any start reached. Other isomers weren't searched for, and may lie lower. Thresholds of attachment aren't checked against measurements."], "members": [{"member": "e⁻ + PtCl → Pt + Cl⁻", "note": "The singlet of Pt lies too close to its triplet to be sure of its spin.", "ωB97M-V": -0.18, "PBE0-D3(BJ)": -0.18, "r²SCAN-D4": -0.17, "B2GP-PLYP-D3(BJ)": -0.26, "CCSD(T)": -0.27}, {"member": "e⁻ + PtCl2 → PtCl + Cl⁻", "ωB97M-V": -0.25, "PBE0-D3(BJ)": 0.13, "r²SCAN-D4": 0.57, "B2GP-PLYP-D3(BJ)": -0.02, "CCSD(T)": 0.03}, {"member": "e⁻ + PtCl3 → PtCl2 + Cl⁻", "ωB97M-V": -1.75, "PBE0-D3(BJ)": -1.6, "r²SCAN-D4": -1.57, "B2GP-PLYP-D3(BJ)": -1.6, "CCSD(T)": -1.72}, {"member": "e⁻ + PtCl4 → PtCl3 + Cl⁻", "ωB97M-V": -1.97, "PBE0-D3(BJ)": -1.57, "r²SCAN-D4": -1.32, "B2GP-PLYP-D3(BJ)": -1.57, "CCSD(T)": -1.82}], "agreement": {"margin": 0.05, "all methods": {"on_each_member's_sign": {"agree": 3, "disagree": 1}, "on_each_pair's_order": {"agree": 4, "disagree": 2}}, "PBE0-D3(BJ) against ωB97M-V": {"on_each_member's_sign": {"agree": 3, "disagree": 1}, "on_each_pair's_order": {"agree": 4, "disagree": 1, "too_close_to_tell": 1}, "mean_difference": 0.232, "mean_absolute_difference_as_percent_of_the_mean_size": 22.4, "mean_absolute_difference_in_changes_between_members_as_percent_of_their_mean_size": 20.8}, "r²SCAN-D4 against ωB97M-V": {"on_each_member's_sign": {"agree": 3, "disagree": 1}, "on_each_pair's_order": {"agree": 4, "disagree": 2}, "mean_difference": 0.415, "mean_absolute_difference_as_percent_of_the_mean_size": 40.0, "mean_absolute_difference_in_changes_between_members_as_percent_of_their_mean_size": 42.2}, "B2GP-PLYP-D3(BJ) against ωB97M-V": {"on_each_member's_sign": {"agree": 3, "disagree": 0, "too_close_to_tell": 1}, "on_each_pair's_order": {"agree": 4, "disagree": 1, "too_close_to_tell": 1}, "mean_difference": 0.175, "mean_absolute_difference_as_percent_of_the_mean_size": 20.7, "mean_absolute_difference_in_changes_between_members_as_percent_of_their_mean_size": 22.1}, "CCSD(T) against ωB97M-V": {"on_each_member's_sign": {"agree": 3, "disagree": 0, "too_close_to_tell": 1}, "on_each_pair's_order": {"agree": 5, "disagree": 1}, "mean_difference": 0.0925, "mean_absolute_difference_as_percent_of_the_mean_size": 13.3, "mean_absolute_difference_in_changes_between_members_as_percent_of_their_mean_size": 17.9}}}, {"quantity": "the threshold at 0 K of dissociative ionisation, in eV", "methods_and_checks": ["A threshold is the least energy that an electron has to bring for the parts at rest, with no barrier or resonance calculated, and a negative one means that the step gives out energy. Single points in PySCF, in a triple-zeta basis with diffuse functions (quadruple zeta for CCSD(T)), on ωB97X-D3(BJ) structures, with a shared spin–orbit shift and, unless the value is vertical, zero-point energy. A member may never have been made. Each ion has the lowest form that any start reached. Other isomers weren't searched for, and may lie lower. The check that follows covers only the members that are marked as within it. On 16 measured thresholds of dissociative ionisation (of halomethanes, three hydrides and three carbonyls), ωB97M-V is off by a mean of 0.25 eV (2.1%), which passes the limit of 3% that was set beforehand, as do its trends."], "members": [{"member": "e⁻ + PtCl → Pt⁺ + Cl + 2 e⁻", "ωB97M-V": 12.07, "PBE0-D3(BJ)": 12.33, "r²SCAN-D4": 12.58, "B2GP-PLYP-D3(BJ)": 12.17, "CCSD(T)": 12.11}, {"member": "e⁻ + PtCl2 → PtCl⁺ + Cl + 2 e⁻", "ωB97M-V": 12.9, "PBE0-D3(BJ)": 13.12, "r²SCAN-D4": 13.49, "B2GP-PLYP-D3(BJ)": 13.03, "CCSD(T)": 13.11}, {"member": "e⁻ + PtCl3 → PtCl2⁺ + Cl + 2 e⁻", "ωB97M-V": 12.39, "PBE0-D3(BJ)": 12.31, "r²SCAN-D4": 12.44, "B2GP-PLYP-D3(BJ)": 12.33, "CCSD(T)": 12.42}, {"member": "e⁻ + PtCl4 → PtCl3⁺ + Cl + 2 e⁻", "ωB97M-V": 11.71, "PBE0-D3(BJ)": 11.8, "r²SCAN-D4": 11.9, "B2GP-PLYP-D3(BJ)": 11.62, "CCSD(T)": 11.56}], "agreement": {"margin": 0.05, "all methods": {"on_each_member's_sign": {"agree": 4, "disagree": 0}, "on_each_pair's_order": {"agree": 5, "disagree": 1}}, "PBE0-D3(BJ) against ωB97M-V": {"on_each_member's_sign": {"agree": 4, "disagree": 0}, "on_each_pair's_order": {"agree": 5, "disagree": 0, "too_close_to_tell": 1}, "mean_difference": 0.122, "mean_absolute_difference_as_percent_of_the_mean_size": 1.3, "mean_absolute_difference_in_changes_between_members_as_percent_of_their_mean_size": 29.6}, "r²SCAN-D4 against ωB97M-V": {"on_each_member's_sign": {"agree": 4, "disagree": 0}, "on_each_pair's_order": {"agree": 5, "disagree": 1}, "mean_difference": 0.335, "mean_absolute_difference_as_percent_of_the_mean_size": 2.7, "mean_absolute_difference_in_changes_between_members_as_percent_of_their_mean_size": 49.9}, "B2GP-PLYP-D3(BJ) against ωB97M-V": {"on_each_member's_sign": {"agree": 4, "disagree": 0}, "on_each_pair's_order": {"agree": 6, "disagree": 0}, "mean_difference": 0.02, "mean_absolute_difference_as_percent_of_the_mean_size": 0.8, "mean_absolute_difference_in_changes_between_members_as_percent_of_their_mean_size": 21.1}, "CCSD(T) against ωB97M-V": {"on_each_member's_sign": {"agree": 4, "disagree": 0}, "on_each_pair's_order": {"agree": 6, "disagree": 0}, "mean_difference": 0.0325, "mean_absolute_difference_as_percent_of_the_mean_size": 0.9, "mean_absolute_difference_in_changes_between_members_as_percent_of_their_mean_size": 28.0}}}, {"quantity": "the threshold at 0 K of dissociative attachment, with the electron on what remains, in eV", "methods_and_checks": ["A threshold is the least energy that an electron has to bring for the parts at rest, with no barrier or resonance calculated, and a negative one means that the step gives out energy. Single points in PySCF, in a triple-zeta basis with diffuse functions (quadruple zeta for CCSD(T)), on ωB97X-D3(BJ) structures, with a shared spin–orbit shift and, unless the value is vertical, zero-point energy. A member may never have been made. Each ion has the lowest form that any start reached. Other isomers weren't searched for, and may lie lower. Thresholds of attachment aren't checked against measurements."], "members": [{"member": "e⁻ + PtCl → Pt⁻ + Cl", "note": "ωB97M-V is 0.54 eV from CCSD(T) for this value, so the main value is unsure.", "ωB97M-V": 1.67, "PBE0-D3(BJ)": 1.44, "r²SCAN-D4": 1.32, "B2GP-PLYP-D3(BJ)": 1.28, "CCSD(T)": 1.13}, {"member": "e⁻ + PtCl2 → PtCl⁻ + Cl", "ωB97M-V": 1.31, "PBE0-D3(BJ)": 1.48, "r²SCAN-D4": 1.77, "B2GP-PLYP-D3(BJ)": 1.11, "CCSD(T)": 1.14}, {"member": "e⁻ + PtCl3 → PtCl2⁻ + Cl", "ωB97M-V": -1.79, "PBE0-D3(BJ)": -1.49, "r²SCAN-D4": -1.23, "B2GP-PLYP-D3(BJ)": -1.67, "CCSD(T)": -1.79}, {"member": "e⁻ + PtCl4 → PtCl3⁻ + Cl", "ωB97M-V": -2.66, "PBE0-D3(BJ)": -2.07, "r²SCAN-D4": -1.57, "B2GP-PLYP-D3(BJ)": -2.2, "CCSD(T)": -2.54}], "agreement": {"margin": 0.05, "all methods": {"on_each_member's_sign": {"agree": 4, "disagree": 0}, "on_each_pair's_order": {"agree": 5, "disagree": 1}}, "PBE0-D3(BJ) against ωB97M-V": {"on_each_member's_sign": {"agree": 4, "disagree": 0}, "on_each_pair's_order": {"agree": 5, "disagree": 0, "too_close_to_tell": 1}, "mean_difference": 0.208, "mean_absolute_difference_as_percent_of_the_mean_size": 17.4, "mean_absolute_difference_in_changes_between_members_as_percent_of_their_mean_size": 16.1}, "r²SCAN-D4 against ωB97M-V": {"on_each_member's_sign": {"agree": 4, "disagree": 0}, "on_each_pair's_order": {"agree": 5, "disagree": 1}, "mean_difference": 0.44, "mean_absolute_difference_as_percent_of_the_mean_size": 33.1, "mean_absolute_difference_in_changes_between_members_as_percent_of_their_mean_size": 27.5}, "B2GP-PLYP-D3(BJ) against ωB97M-V": {"on_each_member's_sign": {"agree": 4, "disagree": 0}, "on_each_pair's_order": {"agree": 6, "disagree": 0}, "mean_difference": -0.0025, "mean_absolute_difference_as_percent_of_the_mean_size": 15.7, "mean_absolute_difference_in_changes_between_members_as_percent_of_their_mean_size": 17.8}, "CCSD(T) against ωB97M-V": {"on_each_member's_sign": {"agree": 4, "disagree": 0}, "on_each_pair's_order": {"agree": 5, "disagree": 0, "too_close_to_tell": 1}, "mean_difference": -0.148, "mean_absolute_difference_as_percent_of_the_mean_size": 11.2, "mean_absolute_difference_in_changes_between_members_as_percent_of_their_mean_size": 13.4}}}]}